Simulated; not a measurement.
{"formula": "Sr2EuOsO6", "space_group": "P2_1/c", "property": "effective masses", "method": {"name": "r²SCAN without spin–orbit coupling or phonons, as the bare bands' conductivity masses, averaged over each edge's carriers at 300 K", "program": "The DFT code and BoltzTraP2 26.3.1", "known_error": "Our tests don't cover masses that fail their checks, or that are from a gap under 0.1 eV."}, "notes": ["The remaining notes are on the crystal's structure and ground state.", "r²SCAN puts Eu's filled 4f levels too high, which narrows the gap of a compound of divalent Eu or closes it, and its volume can be 5% too small. It also binds trivalent Eu too weakly, by about 0.6 eV for each Eu atom beyond its usual error, in our test against measurement.", "Beside the open 4f shell of trivalent Ce, Eu or Yb, the gap in r²SCAN usually opens at the 4f levels, and was 4 to 8 times too narrow in our tests on five oxides.", "The magnetic orders were compared without spin–orbit coupling, which is strong on Os, and can change which is lowest.", "r²SCAN can choose the wrong magnetic order, or give one to a crystal that really has none."], "caution": "Some of these results are doubtful; see the notes after them.", "values": {"electron_mass_mₑ": null, "hole_mass_mₑ": null}, "structure": {"cell": {"a": 5.816, "b": 5.904, "c": 10.05, "beta": 124.8}, "sites": [["Sr", "4e", 0.2609, 0.0414, 0.7505], ["Eu", "2a", 0, 0, 0], ["Os", "2d", 0.5, 0, 0.5], ["O", "4e", 0.1881, 0.0248, 0.2709], ["O", "4e", 0.2731, 0.6919, 0.0418], ["O", "4e", 0.3591, 0.23, 0.0465]], "relaxed_in": "r²SCAN", "starting_structure": "a guess, made by putting other elements into another crystal's structure, and relaxing or resizing it with learned potentials"}, "ground_state": {"method": "r²SCAN", "program": "dft", "energy_above_hull_meV_per_atom": 0, "magnetic_order": "antiferromagnetic"}, "notes_on_the_results": {"notes": ["Carrier masses, by BoltzTraP2 on the DFT code's bands in r²SCAN without spin–orbit coupling, whose gap is 0.09 eV. They are averaged over the carriers in all of a band edge's valleys at 300 K, with one relaxation time, and over magnetic domains. The figures in these notes are only a guide, and aren't given as values.", "Electrons: 4.89 mₑ at 10° from the normal to the bc plane, 5.09 along b and 6.63 at 10° from c, with a harmonic mean of 5.43. Their density-of-states mass, with all bands and valleys, is 5.50 mₑ. At the edge's own wavevector, the next band of its spin lies 0.01 eV higher. Among the states within 0.1 eV of the edge, that vertical distance falls to zero.", "Holes: 3.23 mₑ at 20° from the normal to the ab plane, 5.13 along b and 6.00 at 20° from a, with a harmonic mean of 4.47. Their density-of-states mass, with all bands and valleys, is 5.87 mₑ. At the edge's own wavevector, the next band of its spin lies 0.08 eV lower. Among the states within 0.1 eV of the edge, that vertical distance falls to about 0.02 eV.", "The magnetic cell is twice as large as the crystal's primitive cell. That folds the bands, so the next band can be the same one, brought from another wavevector.", "With a gap under 0.1 eV the masses are unsure, since a slight error in the levels could close it, or change a light mass greatly.", "The remaining notes are on the crystal's structure and ground state.", "Its Eu has a moment of about 6 μB, which marks it as trivalent, or nearly so. The real trivalent ion has no moment in its ground state, since its orbital moment, which is left out here, cancels its spin. r²SCAN also puts its one empty majority-spin 4f level at or just above the Fermi level, which closes any real gap or makes it far too narrow.", "The ground state's band edges weren't searched for again with spin–orbit coupling, so its gap with that may be too wide."]}, "run_times": {"this_property": ["r²SCAN single point with band energies, 7 runs (40 atoms, 192 k-points, spin-polarised): from 4.0 min (bands at 274 k-points) to 6.9 min (bands at 160 k-points) on 16 vCPUs (Intel Xeon), summing to 35 min.", "BoltzTraP2, band interpolation and Boltzmann transport (40 atoms, 16 bands, 577 irreducible k-points): 5 s on 4 vCPUs (Intel Xeon).", "Together these used 9.2 vCPU-hours."]}}